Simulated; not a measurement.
{"formula": "ThMgGe2", "space_group": "I4/mmm", "property": "electric field gradients and quadrupole couplings", "method": {"name": "r²SCAN", "program": "dft", "known_error": "In our tests on 74 crystals, 83 quadrupole couplings of various elements lay typically 10% from the measured ones, and within 25% four times in five, though small ones can be far off."}, "notes": ["The gradients are for atoms at rest. Vzz is the tensor's principal value of largest size. A coupling is the size of eQVzz/h, for the isotope's tabulated quadrupole moment Q (Stone, IAEA, INDC(NDS)-0833, 2021). A site's number counts its element's sites in the structure's order.", "Spin–orbit coupling is left out, which can move the gradients at and beside Th. In our tests it moved some heavy elements' by next to nothing, and Bi's in Bi₂Se₃ by over half.", "We haven't compared a gradient at Th with measurement, so the known error doesn't cover it."], "caution": "Some of these results are doubtful; see the notes after them.", "structure": {"cell": {"a": 4.146, "c": 21.193}, "sites": [["Th", "4e", 0, 0, 0.1074], ["Mg", "4d", 0, 0.5, 0.25], ["Ge", "4c", 0, 0.5, 0], ["Ge", "4e", 0, 0, 0.3356]], "relaxed_in": "r²SCAN", "starting_structure": "a calculated one from the Alexandria database"}, "values": {"sites": {"Th": {"Vzz_1e21_V_per_m2": 15.3, "asymmetry": 0.0, "isotope": "229Th", "quadrupole_coupling_size_MHz": 1152, "highest_NQR_line_MHz": 346}, "Mg": {"Vzz_1e21_V_per_m2": -0.21, "asymmetry": 0.0, "Vzz_axis": "along c", "isotope": "25Mg", "quadrupole_coupling_size_MHz": 1.03, "highest_NQR_line_MHz": 0.308}, "Ge1": {"Vzz_1e21_V_per_m2": -22.2, "asymmetry": 0.68, "isotope": "73Ge", "quadrupole_coupling_size_MHz": 105, "highest_NQR_line_MHz": 16.9}, "Ge2": {"Vzz_1e21_V_per_m2": 7.76, "asymmetry": 0.0, "isotope": "73Ge", "quadrupole_coupling_size_MHz": 36.8, "highest_NQR_line_MHz": 6.13}}}, "ground_state": {"method": "r²SCAN", "program": "dft", "energy_above_hull_meV_per_atom": 39, "magnetic_order": "none"}, "notes_on_the_results": {"notes": ["At Th, Ge1 and Ge2, a coarser mesh of k-points may change the gradient by up to a quarter, or by 0.04 × 10²¹ V/m² where it is small."]}, "run_times": {"this_property": ["r²SCAN single point with electric field gradients (8 atoms, 2,304 k-points): 16 s on 16 vCPUs (Intel Xeon).", "r²SCAN single point with electric field gradients (8 atoms, 1,125 k-points): 30 s on 4 vCPUs (Intel Xeon).", "Together these used 6.3 vCPU-minutes."]}}